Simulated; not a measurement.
{"material": "amorphous Zr₂Al₂O₇", "defect": "interstitial Li", "method": "These results are calculated by density functional theory, in the hybrid HSE06 unless a key names another functional. The film is modelled by 6 periodic cells, with no surface, which were chosen from 8 for a low energy and a wide gap. First the learned potential PET-MAD-S 1.6 quenched them from the melt at about 60 K/ps, with springs to keep hot anions from pairing. r²SCAN then aged each by keeping whichever of over 100 local disturbances lowered it, and r²SCAN+rVV10 relaxed it to zero stress. Plain r²SCAN then relaxed its atoms once more. Each site is a random hollow of a cell. The film only relaxes about the defect, and isn't melted or annealed with it, so an impurity that was there during growth may be bonded otherwise. The search can move the defect by a bond or more, and to another place at each charge. Our plane-wave PAW DFT code relaxed each charge at fixed volume and spin, first in r²SCAN (500 eV) from distorted starts and from the neighbouring charges' structures, and then in HSE06 (450 eV) from the best of those, at Γ. Spin–orbit coupling and zero-point motion are left out. Charged cells have Kumagai and Oba's correction, and vertical levels that of Gake et al., both in our own code, with the film's dielectric constants from perturbation theory in r²SCAN, at Γ in one to three of its cells.", "known_error": "In our tests, mostly on vacancies, H and main-group guests in oxides and nitrides, a site's thermodynamic level in HSE06 moved by 0.05 eV in VASP at the same structures (root mean square), by 0.2 in a cell four times as large, and by 0.2 with 60% more starts, which moved a mean of six sites by 0.1. Most hardly moved, and a few by 1 eV or more. Those starts moved HSE06's vertical levels by 0.4 eV, and formation energies in both HSE06 and r²SCAN by 0.2, apart from two sites in Si₃N₄. Where we compared them, HSE06's gaps of such cells lay from about 1.5 eV under measured ones (SiO₂ and AlN) to about 1 over (Nb₂O₅), so whether a level near an edge is in a real film's gap isn't settled.", "check_against_measurements": "In HSE06, eleven vertical levels in amorphous oxides were 0.9 eV from measured absorption, photoemission and detrapping energies (root mean square), which misses our bar of 0.6, though an absorption also has the attraction that these leave out. The error in a change was 1.2 eV, against 2.1 for predicting none. HSE06's thermodynamic levels in two silicate glasses failed against redox potentials in melts: under 80% of pairs were in order, and changes were worse than predicting none. A melt compensates each charge and these cells don't, and the errors follow the defect's charge, by about 1 eV for each unit.", "definitions": "A level is the Fermi level at which two relaxed charges are equal in energy, whatever barrier lies between them. A vertical level keeps the atoms of its first charge, and has no attraction between electron and hole. Each method's edges are its own highest filled and lowest empty levels of the same cell with nothing added. They can be tail states, and they and the film's own traps can lie on the miscoordinated atoms that a fast quench leaves. U is the level at which a charge gains an electron less that at which it loses one. It is given only at sites where every carrier is on or beside the defect, and the spin on the Li changes in both steps with no bond between anions made or broken, so its mean needn't be the difference of the mean levels. A carrier counts as spread if under about half of it lies in a sphere of 15 atoms' volume. So small a cell can't hold a shallow, hydrogen-like state. A state with no unpaired electron is spin-restricted. Each method has its own state of each charge, which is the lowest that it found, except that one with a spread carrier has to be 0.7 eV lower to count, and one with a carrier trapped elsewhere 0.5 eV. Charges that weren't tried can be lower, as the film itself can trap further carriers. A bond is any contact within 0.45 Å of the covalent radii's sum that no third atom bridges at over 80°. Formation energies have the Fermi level at the method's own valence edge, and exchange atoms with bcc Li. They leave out what the glass itself gained, where undoing the defect shows a gain. If the Li held all the change, its formal valence would be the charge. An atom's spin or share is that in its Voronoi cell.", "charges_tried": ["+1", "0"], "site": "4 of 6", "place_angstrom": [9.13, 0.42, 1.87], "the_host_cells_atoms_by_number_of_bonds_in_r2scan": {"Al": {"4": 10, "5": 8, "6": 2}, "O": {"2": 2, "3": 54, "4": 13, "5": 1}, "Zr": {"5": 1, "6": 8, "7": 10, "8": 1}}, "structure_before_relaxing_made_from_the_r2scan_host": {"lattice_angstrom": [[10.825, 0.363, -0.146], [0.36, 10.8, 0.11], [-0.147, 0.114, 10.931]], "positions_angstrom": {"Al1": [8.62, 1.6, 8.9], "Al2": [7.58, 10.21, 0.3], "Al3": [9.9, 3.07, 6.56], "Al4": [7.28, 7.01, 9.49], "Al5": [2.55, 7.29, 1.94], "Al6": [4.23, 2.61, 1.33], "Al7": [7.4, 5.77, 1.21], "Al8": [0.47, 0.32, 7.69], "Al9": [0.63, 0.97, 4.49], "Al10": [3.41, 1.1, 4.15], "Al11": [5.43, 6.5, 3.53], "Al12": [4.3, 4.5, 7.26], "Al13": [2.96, 9.18, 3.81], "Al14": [6.0, 3.12, 3.83], "Al15": [-0.04, 1.85, 0.77], "Al16": [7.26, 8.46, 2.86], "Al17": [5.66, 9.37, 5.38], "Al18": [8.4, 4.58, 8.65], "Al19": [2.14, 2.72, 6.81], "Al20": [8.94, 8.15, 7.1], "O21": [10.21, 2.54, 4.97], "O22": [6.53, 9.32, 1.5], "O23": [3.67, 8.76, 9.24], "O24": [0.43, 10.71, 1.55], "O25": [4.21, 10.71, 0.08], "O26": [4.81, 0.51, 8.17], "O27": [4.79, 2.16, 4.75], "O28": [2.15, 1.82, 5.27], "O29": [8.53, 4.0, 7.0], "O30": [3.69, 6.69, 3.3], "O31": [4.61, 6.11, 6.29], "O32": [0.76, 6.1, 5.64], "O33": [2.18, 10.78, 3.63], "O34": [6.29, 4.76, 0.22], "O35": [-0.23, 4.74, 3.29], "O36": [3.4, 4.2, 1.33], "O37": [8.05, 9.9, 3.7], "O38": [4.32, 10.17, 4.61], "O39": [8.63, 4.89, 4.64], "O40": [10.26, 11.22, 3.91], "O41": [4.17, 5.38, 8.77], "O42": [3.5, 7.03, 0.4], "O43": [6.34, 9.62, 10.0], "O44": [1.32, 6.0, 1.52], "O45": [7.97, 8.26, 8.53], "O46": [9.11, 2.29, 1.45], "O47": [7.23, 1.41, 7.67], "O48": [8.36, 7.0, 5.92], "O49": [5.66, 8.69, 7.03], "O50": [9.15, 9.68, 1.04], "O51": [2.59, 8.17, 5.22], "O52": [3.8, 2.76, 7.63], "O53": [1.46, 5.86, 9.66], "O54": [1.82, 1.6, 0.18], "O55": [6.36, 6.85, 2.08], "O56": [3.65, 8.99, 2.11], "O57": [10.57, 7.65, 7.48], "O58": [10.7, 8.15, 10.39], "O59": [1.82, 1.35, 8.07], "O60": [0.53, 3.49, 7.22], "O61": [8.59, 10.71, 9.57], "O62": [8.31, 6.47, 10.85], "O63": [1.35, 8.34, 2.83], "O64": [5.57, 7.18, 9.95], "O65": [4.28, 2.88, 10.47], "O66": [8.04, 4.44, 2.07], "O67": [5.87, 3.84, 6.74], "O68": [10.41, 8.63, 4.76], "O69": [6.79, 1.08, 0.3], "O70": [8.05, 3.19, 9.64], "O71": [8.78, 9.86, 6.69], "O72": [3.44, 1.49, 2.39], "O73": [2.33, 7.25, 7.62], "O74": [7.53, 2.31, 4.31], "O75": [1.0, 10.54, 6.13], "O76": [5.95, 4.93, 4.22], "O77": [0.12, 3.72, 0.63], "O78": [2.59, 4.58, 6.71], "O79": [10.08, 1.5, 10.01], "O80": [9.78, 1.59, 7.48], "O81": [2.48, 4.45, 4.0], "O82": [8.9, 7.62, 2.83], "O83": [6.11, 8.03, 4.27], "O84": [0.55, 2.24, 2.78], "O85": [1.88, 9.37, 0.04], "O86": [9.94, 5.39, 8.88], "O87": [7.17, 5.76, 8.25], "O88": [0.75, 9.53, 8.53], "O89": [5.77, 2.88, 2.13], "O90": [6.55, 10.82, 5.9], "Zr91": [4.49, 7.41, 8.03], "Zr92": [0.79, 5.48, 7.75], "Zr93": [1.76, 7.99, 9.61], "Zr94": [8.18, 0.37, 4.97], "Zr95": [7.35, 2.85, 0.66], "Zr96": [2.52, 10.81, 1.46], "Zr97": [4.41, 5.19, -0.19], "Zr98": [9.41, 3.4, 3.21], "Zr99": [10.46, 10.26, 10.58], "Zr100": [5.48, 1.82, 6.74], "Zr101": [9.79, 6.57, 4.32], "Zr102": [1.53, 4.06, 2.33], "Zr103": [7.21, 5.27, 6.0], "Zr104": [2.76, 5.99, 5.14], "Zr105": [10.26, 9.55, 2.82], "Zr106": [10.56, 6.12, 10.76], "Zr107": [4.77, 8.91, 11.19], "Zr108": [3.39, 1.39, 9.45], "Zr109": [0.95, 8.51, 6.37], "Zr110": [7.04, 10.16, 8.16], "Li111": [9.13, 0.42, 1.87]}}, "gap_in_hse06_ev": 5.17, "gap_in_r2scan_ev": 4.0, "levels": [{"charges": "+1/0", "above_valence_edge_in_hse06_ev": 4.38, "below_conduction_edge_in_hse06_ev": 0.8, "above_valence_edge_in_r2scan_ev": 3.52, "notes_on_hse06": ["Here a carrier lies mainly on the film's atoms beyond the defect's first neighbours at charge 0, in a trap that the film has anyway or that the defect made."]}], "states_in_hse06": [{"charge": "+1", "unpaired_electrons": 0, "lowest_of_the_charges_tried_at_fermi_levels": "below 4.38 eV", "formation_energy_in_r2scan_ev": -4.54, "correction_included_in_hse06_ev": 0.19, "bonds_of_the_added_Li": "O at 1.93, O at 1.95, O at 2.15 Å", "unpaired_electrons_tried_in_either_method": [0], "starts": {"HSE06": 1, "r²SCAN": 8}, "largest_force_ev_per_angstrom": 0.039, "relaxed_positions_of_atoms_that_moved_over_0.15_angstrom": {"O69": [6.74, 1.03, 0.54], "O72": [3.66, 1.29, 2.35], "Li111": [5.57, 0.4, 1.95]}}, {"charge": "0", "unpaired_electrons": 1, "carriers": "some trapped elsewhere in the film", "lowest_of_the_charges_tried_at_fermi_levels": "above 4.38 eV", "formation_energy_in_r2scan_ev": -1.01, "bonds_of_the_added_Li": "O at 1.93, O at 1.95, O at 2.17 Å", "atoms_with_most_spin": [{"atom": "Zr91", "spin": 0.27, "from_the_added_atom_angstrom": 6.4, "bonds": "O at 2.08, O at 2.09, O at 2.14, O at 2.15, O at 2.21, O at 2.22 Å"}, {"atom": "Zr93", "spin": 0.2, "from_the_added_atom_angstrom": 6.0, "bonds": "O at 2.07, O at 2.07, O at 2.15, O at 2.19, O at 2.19, O at 2.21, O at 2.34 Å"}, {"atom": "Zr97", "spin": 0.18, "from_the_added_atom_angstrom": 5.4, "bonds": "O at 1.96, O at 2.02, O at 2.13, O at 2.15, O at 2.34, O at 2.56 Å"}], "unpaired_electrons_tried_in_either_method": [1], "starts": {"HSE06": 2, "r²SCAN": 23}, "largest_force_ev_per_angstrom": 0.028, "relaxed_positions_of_atoms_that_moved_over_0.15_angstrom": {"O41": [4.29, 5.28, 8.69], "O69": [6.77, 1.03, 0.48], "O72": [3.61, 1.37, 2.36], "Zr97": [4.32, 5.27, -0.29], "Li111": [5.49, 0.43, 1.79]}}]}